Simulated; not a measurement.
{"subject": "GaAs with Ca on 6.25% of the Ga sites (1.4×10²¹ cm⁻³)", "series": ["Dopants on 6.25% of the Ga sites of GaAs (1.4×10²¹ cm⁻³)", "Ca on Ga in GaAs"], "host": {"name": "GaAs", "space_group": "F-43m", "conventional_vectors_ang": {"a": [5.668, 0.0, 0.0], "b": [0.0, 5.668, 0.0], "c": [0.0, 0.0, 5.668]}, "about": "Its lattice was relaxed beforehand in our DFT code, with r²SCAN.", "conduction_edge_at": "Γ", "valence_edge_at": "Γ"}, "cell": {"about": "One neutral dopant in a periodic cell with the undoped lattice, so the dopants form an ordered array, all of them substitutional, with no pairs, clusters or compensating defects. It doesn't show whether so much can be dissolved, or how much of it would be active in a real sample. In particular, one neutral dopant can't form a negative DX centre by taking another's electron.", "formula": "Ga15As16Ca", "nearest_dopants_apart_ang": 9.8, "vectors_ang": [[-5.668, 5.668, 5.668], [5.668, -5.668, 5.668], [5.668, 5.668, -5.668]]}, "structure": {"method": "r²SCAN in VASP 6.6.1 (our patched build), on a k-mesh of 3×3×3, through Γ, with our own optimiser. PBEsol first relaxed 6 starts with no symmetry in a cell of 64 atoms: the dopant on its site, with its neighbours moved out or in, with a bond broken in either of two ways, and shaken. r²SCAN then relaxed the lowest few there, each with the symmetry that it nearly had, and the best once more with no symmetry and a bond stretched. The lowest, and up to three others that might be lower at this concentration, were then relaxed in this cell. A form with less symmetry is taken only if it's lower by about 0.03 eV. In r²SCAN, a dopant whose valence differs from the replaced atom's began with a moment, and unless one is given lost it, or was lower without it. A hybrid's own relaxation, which wasn't run, might trap a carrier that this leaves free.", "site": "Ga site, beside 4 As", "point_group": "-43m", "keeps_the_site's_symmetry": true, "dopant's_move_ang": 0.0, "bonds_ang": ["As 2.734", "As 2.734", "As 2.734", "As 2.734"], "the_replaced_atom's_bonds_ang": ["As 2.454", "As 2.454", "As 2.454", "As 2.454"], "atoms_near_the_dopant_ang": ["Ca 0.000 0.000 0.000", "As 1.578 -1.578 -1.578", "As -1.578 1.578 -1.578", "As -1.578 -1.578 1.578", "As 1.578 1.578 1.578", "Ga -0.022 -2.874 2.874", "Ga -0.022 2.874 -2.874", "Ga -2.874 -0.022 2.874", "Ga 2.874 2.874 0.022", "Ga 2.874 0.022 2.874", "Ga -2.874 2.874 -0.022", "Ga 0.022 2.874 2.874", "Ga 0.022 -2.874 -2.874", "Ga 2.874 -0.022 -2.874", "Ga 2.874 -2.874 -0.022", "Ga -2.874 0.022 -2.874", "Ga -2.874 -2.874 0.022"]}, "lattice_strain": {"method": "r²SCAN in VASP 6.6.1 (our patched build): the doped cell's stress, less the undoped cell's and corrected for the plane waves' cutoff and the forces left on its atoms, over the host's stiffness. This is the strain that would free the cell, to first order, averaged over the dopant's orientations. It includes the free carriers' own effect. The bands below are at the undoped lattice, and the gap's further change is the undoped host's under this strain, in r²SCAN.", "known_error": "Against measured lattices, for 17 dopants in Si, Ge, diamond, GaAs, GaSb and two oxides, the median error in the strain over the dopants' density was 0.25 Å³, or 9%, with every sign right, which passed our check. In those oxides, Nb's in SrTiO₃ was 1% too large, and Sn's in In₂O₃ 37% too small. It has no layered host.", "mean_linear_strain_percent": 1.011, "linear_strain_over_the_dopants'_density_ang3": 7.36, "gap's_further_change_eV": -0.243}, "bands": {"method": "Each method is a self-consistent run in VASP 6.6.1 (our patched build) on the structure above, with a Gaussian smearing of 0.08 eV and no spin–orbit coupling. Our own script unfolds its orbitals by projecting them on the host's Bloch states. A doped cell's band edge is where most of the weight of the host's edge state has gone, so the dopant's own states may lie in the gap beyond it. Where the dopant splits degenerate states, an edge or valley is the mean of those that fold onto one k-point of the cell. Changes are from the same cell with no dopant, and an edge's own shift is against the mean potential at the cores of the host's atoms beyond the dopant's neighbours. A share on an atom is that of the weight within all the atoms' spheres. Carriers count as free where over half of their orbital (or 35%, if that gives a whole number of them) lies on the host's few states nearest the edge, or nearly all on its nearest dozen, and the edge itself holds some. Two filled orbitals that share one such state evenly count as one. The plane waves reach 430 eV, with the PAW files As_GW, Ca_sv and Ga_d_GW. The undoped host's Fermi surface for that many carriers comes from fine k-meshes of its primitive cell, in the same method, at 0 K, and gives the rigid bands' values. The unfolded band's shift and slope at 4 pairs of k-points then give the values with the dopant, and those with the same carriers in a uniform background in its place. Those points lie away from the array's Bragg planes, on HSE06's surface for the nearest of 0.5, 1, 2 or 3 carriers in the cell. An ordered array also slows an orbital just by mixing in the host's states that it folds nearby, as a random alloy wouldn't. So the slope is divided by that which the same mixture of up to 14 of the nearest would have in the rigid bands. The Fermi level and the edges keep the array's repulsion between those states, except among nearly level ones, whose mean is taken. The optical mass is ne²/ε₀ωp², with ωp unscreened, so a measured plasma edge lies lower by about √ε∞. It has no enhancement by phonons. None of these functionals has the carriers' dynamical screening, which narrows a real doped crystal's gap, and only the hybrid has part of their exchange. The absorption edge is the lowest vertical transition that the carriers don't block, whether or not it's allowed, with no excitons or band tails. The band that holds no carriers is taken to shift as its edge does. The array folds host states near the valence edge onto each other, and the dopant's self-consistent potential mixes them. The scattering potential is the root-mean-square matrix element between those that first become nearly level, about 0.29 eV from the edge and 0.78 Å⁻¹ apart, times the cell's volume. Where a second band is nearly level at the same wavevector, the mean includes the element with it too, which may be zero by symmetry. In the Born approximation the rate of scattering between them goes as its square. It isn't a mobility, and says nothing of scattering between other states. It's left out where the dopant mixes them strongly with further levels.", "known_error": "The masses missed our check against measured plasma energies: for 10 pairs of host and dopant, HSE06's median error was 32%, and the meta-GGAs' 19 to 34%. In HSE06, Mo in In₂O₃ got no mass, and counts as a miss. P in Ge was within 1%, Sn in In₂O₃ about 10% too light, C in GaAs 45% too heavy, and Nb in SrTiO₃ 65% too light. Two labs' masses for Al in ZnO themselves differ by a factor of 1.8. The rise of the absorption edge, or of the Fermi level over the valence edge, missed our check: for 10 donors in oxides and GaN, HSE06's was always above the measured one, by a median of 0.24 eV, or 82%, and the meta-GGAs' by 0.23 to 0.29 eV. It had the right order in 39 of the 41 pairs of one lab's samples that differ by over 0.05 eV. The gap's narrowing by carriers missed our check: for Si in β-Ga₂O₃ and Zn in GaAs, HSE06 gave only about 12% of that inferred from measurements, and the meta-GGAs about 5%. In our tests on F in ZnO and Al in Si, a cutoff of 620 eV with finer grids moved the meta-GGAs' change of gap, Fermi level and mass by at most 1%. For Al in 54 atoms of Si, a finer k-mesh moved HSE06's by 3%, 1% and under 1%. The array's shape matters. For 147 dopants in two shapes of cell, scaled to one concentration, r²SCAN's change of gap differed by a median of 0.012 eV (28% of it), and for one in ten by over 0.04 eV, or more than its own size. Between two shapes of cell, for 120 donors and acceptors in r²SCAN, the dopant's effect on the Fermi level differed by a median of 0.006 eV (2% of its depth), and for one in ten by over 0.04 eV (9%). Its effect on the mass differed by under 4% of the mass for nine in ten. ", "HSE06, a screened hybrid": {"k_mesh": "2×2×2, shifted off Γ", "spin": "It was run without spin.", "outcome": "Each dopant gives 1 free hole to the host's valence band, or 1.4×10²¹ cm⁻³.", "undoped_gap_eV": 1.3, "gap_change_eV": 0.046, "conduction_edge": {"shift_eV": 0.126, "weight_kept_percent": 85, "on_the_dopant_percent": 0.1}, "valence_edge": {"shift_eV": 0.08, "weight_kept_percent": 90, "on_the_dopant_percent": 3.8}, "next_valleys": [{"band": "conduction", "at": "L", "from_the_edge_when_undoped_eV": 0.414, "change_eV": -0.041}], "free_holes": {"with_the_dopant": {"fermi_level_below_the_valence_edge_eV": 0.251, "fermi_level_below_the_conduction_edge_eV": 1.596, "optical_mass_in_electron_masses": 0.636, "unscreened_plasma_energy_eV": 1.73}, "undoped_in_a_uniform_background": {"gap_change_eV": -0.024, "fermi_level_below_the_valence_edge_eV": 0.358, "absorption_edge's_rise_eV": 0.61, "optical_mass_in_electron_masses": 0.424, "unscreened_plasma_energy_eV": 2.11}, "undoped_with_rigid_bands": {"fermi_level_below_the_valence_edge_eV": 0.354, "absorption_edge's_rise_eV": 0.63, "optical_mass_in_electron_masses": 0.423, "unscreened_plasma_energy_eV": 2.11, "states_at_the_fermi_level_per_eV_cm3": 6.2e+21}}, "band_at_the_fermi_surface": {"slope_over_the_undoped_band's": 0.67, "at_each_pair_of_k_points": [0.7, 0.67, 0.66, 0.66], "with_only_the_seven_nearest_put_down_to_the_array": 0.64, "with_the_array's_own_slowing": 0.6, "weight_kept_percent": 64, "on_the_dopant_percent": 4.7, "mostly_in_its_shell": "d", "on_the_replaced_atom_when_undoped_percent": 1.8}, "scattering_potential_for_holes_eV_ang3": 75.0, "notes": ["The mass with the dopant is rough, and may change much with the cell, since the band keeps only 64% of its weight at the sampled k-points."]}, "r²SCAN, a meta-GGA": {"k_mesh": "6×6×6, shifted off Γ", "spin": "It was started with a moment, and lost it.", "outcome": "Each dopant gives 1 free hole to the host's valence band, or 1.4×10²¹ cm⁻³.", "gap_change_eV": 0.06, "conduction_edge": {"shift_eV": 0.139, "weight_kept_percent": 84, "on_the_dopant_percent": 0.1, "split_between": [{"shift_eV": -2.532, "weight_percent": 7}, {"shift_eV": 0.139, "weight_percent": 84}]}, "valence_edge": {"shift_eV": 0.08, "weight_kept_percent": 88, "on_the_dopant_percent": 4.4, "split_between": [{"shift_eV": -0.7, "weight_percent": 8}, {"shift_eV": 0.08, "weight_percent": 88}]}, "next_valleys": [{"band": "conduction", "at": "L", "from_the_edge_when_undoped_eV": 0.411, "change_eV": -0.044}], "free_holes": {"with_the_dopant": {"fermi_level_below_the_valence_edge_eV": 0.229, "fermi_level_below_the_conduction_edge_eV": 1.214, "optical_mass_in_electron_masses": 0.694, "unscreened_plasma_energy_eV": 1.65}, "undoped_in_a_uniform_background": {"gap_change_eV": 0.012, "fermi_level_below_the_valence_edge_eV": 0.346, "absorption_edge's_rise_eV": 0.636, "optical_mass_in_electron_masses": 0.434, "unscreened_plasma_energy_eV": 2.09}, "undoped_with_rigid_bands": {"fermi_level_below_the_valence_edge_eV": 0.348, "absorption_edge's_rise_eV": 0.627, "optical_mass_in_electron_masses": 0.43, "unscreened_plasma_energy_eV": 2.1, "states_at_the_fermi_level_per_eV_cm3": 6.4e+21}, "rigid_bands'_change_with_spin_orbit_coupling": {"fermi_level's_depth_eV": 0.102, "optical_mass_percent": 17}}, "band_at_the_fermi_surface": {"slope_over_the_undoped_band's": 0.62, "at_each_pair_of_k_points": [0.65, 0.62, 0.61, 0.61], "with_only_the_seven_nearest_put_down_to_the_array": 0.59, "with_the_array's_own_slowing": 0.54, "weight_kept_percent": 59, "on_the_dopant_percent": 5.5, "mostly_in_its_shell": "d", "on_the_replaced_atom_when_undoped_percent": 1.8}, "scattering_potential_for_holes_eV_ang3": 78.0, "notes": ["The mass with the dopant is rough, and may change much with the cell, since the band keeps only 59% of its weight at the sampled k-points."]}, "TASK, a meta-GGA made for band gaps": {"k_mesh": "6×6×6, shifted off Γ", "spin": "It was started with a moment, and lost it.", "outcome": "Each dopant gives 1 free hole to the host's valence band, or 1.4×10²¹ cm⁻³.", "gap_change_eV": 0.047, "conduction_edge": {"shift_eV": 0.142, "weight_kept_percent": 83, "on_the_dopant_percent": 0.0, "split_between": [{"shift_eV": -3.067, "weight_percent": 7}, {"shift_eV": 0.143, "weight_percent": 83}]}, "valence_edge": {"shift_eV": 0.095, "weight_kept_percent": 88, "on_the_dopant_percent": 4.0, "split_between": [{"shift_eV": -0.736, "weight_percent": 8}, {"shift_eV": 0.095, "weight_percent": 88}]}, "next_valleys": [{"band": "conduction", "at": "L", "from_the_edge_when_undoped_eV": 0.34, "change_eV": -0.041}], "free_holes": {"with_the_dopant": {"fermi_level_below_the_valence_edge_eV": 0.241, "fermi_level_below_the_conduction_edge_eV": 1.826, "absorption_edge's_rise_eV": 0.551, "optical_mass_in_electron_masses": 0.683, "unscreened_plasma_energy_eV": 1.66}, "undoped_in_a_uniform_background": {"gap_change_eV": 0.013, "fermi_level_below_the_valence_edge_eV": 0.362, "absorption_edge's_rise_eV": 0.637, "optical_mass_in_electron_masses": 0.424, "unscreened_plasma_energy_eV": 2.11}, "undoped_with_rigid_bands": {"fermi_level_below_the_valence_edge_eV": 0.364, "absorption_edge's_rise_eV": 0.627, "optical_mass_in_electron_masses": 0.421, "unscreened_plasma_energy_eV": 2.12, "states_at_the_fermi_level_per_eV_cm3": 6.1e+21}}, "band_at_the_fermi_surface": {"slope_over_the_undoped_band's": 0.62, "at_each_pair_of_k_points": [0.65, 0.62, 0.61, 0.61], "with_only_the_seven_nearest_put_down_to_the_array": 0.59, "with_the_array's_own_slowing": 0.54, "weight_kept_percent": 61, "on_the_dopant_percent": 5.1, "mostly_in_its_shell": "d", "on_the_replaced_atom_when_undoped_percent": 1.7}, "scattering_potential_for_holes_eV_ang3": 82.0, "notes": ["The mass with the dopant is rough, and may change much with the cell, since the band keeps only 61% of its weight at the sampled k-points."]}, "LAK, a meta-GGA made for gaps and bonding": {"k_mesh": "6×6×6, shifted off Γ", "spin": "It was started with a moment, and lost it.", "outcome": "Each dopant gives 1 free hole to the host's valence band, or 1.4×10²¹ cm⁻³.", "gap_change_eV": 0.017, "conduction_edge": {"shift_eV": 0.111, "weight_kept_percent": 84, "on_the_dopant_percent": 0.0}, "valence_edge": {"shift_eV": 0.094, "weight_kept_percent": 88, "on_the_dopant_percent": 4.5, "split_between": [{"shift_eV": -0.693, "weight_percent": 8}, {"shift_eV": 0.094, "weight_percent": 88}]}, "next_valleys": [{"band": "conduction", "at": "L", "from_the_edge_when_undoped_eV": 0.276, "change_eV": -0.027}], "free_holes": {"with_the_dopant": {"fermi_level_below_the_valence_edge_eV": 0.225, "fermi_level_below_the_conduction_edge_eV": 1.646, "optical_mass_in_electron_masses": 0.723, "unscreened_plasma_energy_eV": 1.62}, "undoped_in_a_uniform_background": {"gap_change_eV": 0.001, "fermi_level_below_the_valence_edge_eV": 0.34, "absorption_edge's_rise_eV": 0.599, "optical_mass_in_electron_masses": 0.451, "unscreened_plasma_energy_eV": 2.05}, "undoped_with_rigid_bands": {"fermi_level_below_the_valence_edge_eV": 0.342, "absorption_edge's_rise_eV": 0.6, "optical_mass_in_electron_masses": 0.448, "unscreened_plasma_energy_eV": 2.06, "states_at_the_fermi_level_per_eV_cm3": 6.5e+21}}, "band_at_the_fermi_surface": {"slope_over_the_undoped_band's": 0.62, "at_each_pair_of_k_points": [0.65, 0.62, 0.61, 0.61], "with_only_the_seven_nearest_put_down_to_the_array": 0.59, "with_the_array's_own_slowing": 0.54, "weight_kept_percent": 60, "on_the_dopant_percent": 5.5, "mostly_in_its_shell": "d", "on_the_replaced_atom_when_undoped_percent": 1.8}, "scattering_potential_for_holes_eV_ang3": 82.0, "notes": ["The mass with the dopant is rough, and may change much with the cell, since the band keeps only 60% of its weight at the sampled k-points."]}}, "run_times": ["PBEsol relaxation of a doped cell in VASP, 6 runs (64 atoms): 260 to 749 s each on 8 vCPUs (AMD EPYC, Intel Xeon).", "r²SCAN relaxation of a doped cell in VASP, 4 runs (64 atoms): 2,586 to 7,756 s each on 32 vCPUs (AMD EPYC).", "r²SCAN relaxation of a doped cell in VASP (32 atoms): 1,051 s on 8 vCPUs (AMD EPYC).", "r²SCAN bands of the doped cell in VASP (32 atoms): 596 s on 16 vCPUs (Intel Xeon).", "r²SCAN relaxation of a doped cell in VASP (32 atoms): 268 s on 16 vCPUs (Intel Xeon).", "r²SCAN stress of the doped cell in VASP (32 atoms): 1,426 s on 16 vCPUs (Intel Xeon).", "r²SCAN stress of the undoped cell in VASP (32 atoms): 564 s on 16 vCPUs (Intel Xeon).", "r²SCAN bands of the doped cell in VASP (32 atoms): 683 s on 32 vCPUs (AMD EPYC).", "r²SCAN bands of the undoped cell in VASP (32 atoms): 640 s on 16 vCPUs (AMD EPYC).", "r²SCAN bands of the undoped cell with carriers in a uniform background in VASP (32 atoms): 507 s on 16 vCPUs (Intel Xeon).", "TASK bands of the doped cell in VASP (32 atoms): 775 s on 32 vCPUs (Intel Xeon).", "TASK bands of the undoped cell in VASP (32 atoms): 875 s on 16 vCPUs (AMD EPYC).", "TASK bands of the undoped cell with carriers in a uniform background in VASP (32 atoms): 579 s on 16 vCPUs (AMD EPYC).", "LAK bands of the doped cell in VASP (32 atoms): 767 s on 32 vCPUs (AMD EPYC).", "LAK bands of the undoped cell in VASP (32 atoms): 730 s on 16 vCPUs (AMD EPYC).", "LAK bands of the undoped cell with carriers in a uniform background in VASP (32 atoms): 689 s on 16 vCPUs (AMD EPYC).", "HSE06 bands of the doped cell in VASP (32 atoms): 1,578 s on 32 vCPUs (Intel Xeon).", "HSE06 bands of the undoped cell in VASP (32 atoms): 1,250 s on 32 vCPUs (AMD EPYC).", "HSE06 bands of the undoped cell with carriers in a uniform background in VASP (32 atoms): 1,615 s on 32 vCPUs (AMD EPYC)."]}